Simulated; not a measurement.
{"series": "Ru on Y's site in different crystals", "what_changes": "the host, in order of its band gap", "about": "These values are gathered from the members' own records, and the series may have further members that aren't given here. A pair of members is compared in the methods that have both. The methods disagree on it if two put it in opposite orders, each by more than any stated margin, and it's otherwise too close to tell if one is within that margin. Signs are counted likewise. A percentage is null where the mean size is within the margin. Agreement between methods doesn't show that they're right.", "quantities": [{"quantity": "the donor level, at which it stops being positive, in eV below the conduction-band bottom", "methods_and_checks": ["Each member is one guest atom in a supercell at one k-point, corrected for the cell's size, and usually by a larger cell in r²SCAN, which in narrow gaps has four. With VASP its structures were searched for in PBEsol and relaxed in r²SCAN, with rVV10 where that is named. The hybrids HSE06 and DD-RSH-CAM, in our DFT code, start mainly from those and from each other's, and r²SCAN's levels are set against HSE06's band edges, so the three aren't independent. Spin–orbit coupling is left out. Where an element has several sites, members may be on different ones. A value that isn't settled is left out, and the members' own records have further doubts. On 104 measured levels r²SCAN was 14% of the gap off on average, which passed our mark. It missed on 3d metals on a site and in Ge. On 105 measured levels HSE06 was 13% of the gap off on average, which passed our mark. It missed on 3d metals on a site, on interstitials and in Ge. On 98 measured levels DD-RSH-CAM was 16% of the gap off on average, which passed our mark. It missed on 3d metals on a site, on interstitials, in Ge, on single acceptors, on interstitial hydrogen and on 3d metals. The tests of the method as it's run here weren't blind: the calculation, and our rules for which values count, were refined after results on those cases had been seen, though nothing was fitted to them. In earlier blind tests against measurement, all three passed our mark on hydrogen and missed it on single donors, and r²SCAN passed it on 3d metals and missed it on single acceptors. A level in the gap is never negative, so the tally of signs says nothing here."], "members": [{"member": "YAl3N4 (Cm)", "r²SCAN": 1.46, "HSE06": 1.6, "DD-RSH-CAM": 1.73}, {"member": "Y2O3 (Ia-3)", "note": "It has no larger supercell.", "r²SCAN": 2.6, "HSE06": 2.77, "DD-RSH-CAM": 3.33}, {"member": "Y3Al5O12 (Ia-3d)", "r²SCAN": 3.72, "HSE06": 3.98, "DD-RSH-CAM": 4.93}, {"member": "YOF (R-3m)", "r²SCAN": 3.69, "HSE06": 3.73, "DD-RSH-CAM": 4.96}], "agreement": {"margin": 0.05, "all methods": {"on_each_member's_sign": {"agree": 4, "disagree": 0}, "on_each_pair's_order": {"agree": 5, "disagree": 0, "too_close_to_tell": 1}}, "HSE06 against r²SCAN": {"on_each_member's_sign": {"agree": 4, "disagree": 0}, "on_each_pair's_order": {"agree": 5, "disagree": 0, "too_close_to_tell": 1}, "mean_difference": 0.152, "mean_absolute_difference_as_percent_of_the_mean_size": 5.3, "mean_absolute_difference_in_changes_between_members_as_percent_of_their_mean_size": 8.8}, "DD-RSH-CAM against r²SCAN": {"on_each_member's_sign": {"agree": 4, "disagree": 0}, "on_each_pair's_order": {"agree": 5, "disagree": 0, "too_close_to_tell": 1}, "mean_difference": 0.87, "mean_absolute_difference_as_percent_of_the_mean_size": 30.3, "mean_absolute_difference_in_changes_between_members_as_percent_of_their_mean_size": 44.2}}}, {"quantity": "the acceptor level, at which it turns negative, in eV above the valence-band top", "methods_and_checks": ["Each member is one guest atom in a supercell at one k-point, corrected for the cell's size, and usually by a larger cell in r²SCAN, which in narrow gaps has four. With VASP its structures were searched for in PBEsol and relaxed in r²SCAN, with rVV10 where that is named. The hybrids HSE06 and DD-RSH-CAM, in our DFT code, start mainly from those and from each other's, and r²SCAN's levels are set against HSE06's band edges, so the three aren't independent. Spin–orbit coupling is left out. Where an element has several sites, members may be on different ones. A value that isn't settled is left out, and the members' own records have further doubts. On 104 measured levels r²SCAN was 14% of the gap off on average, which passed our mark. It missed on 3d metals on a site and in Ge. On 105 measured levels HSE06 was 13% of the gap off on average, which passed our mark. It missed on 3d metals on a site, on interstitials and in Ge. On 98 measured levels DD-RSH-CAM was 16% of the gap off on average, which passed our mark. It missed on 3d metals on a site, on interstitials, in Ge, on single acceptors, on interstitial hydrogen and on 3d metals. The tests of the method as it's run here weren't blind: the calculation, and our rules for which values count, were refined after results on those cases had been seen, though nothing was fitted to them. In earlier blind tests against measurement, all three passed our mark on hydrogen and missed it on single donors, and r²SCAN passed it on 3d metals and missed it on single acceptors. A level in the gap is never negative, so the tally of signs says nothing here."], "members": [{"member": "YAl3N4 (Cm)", "r²SCAN": 3.26, "HSE06": 3.13, "DD-RSH-CAM": 3.21}, {"member": "Y2O3 (Ia-3)", "note": "It has no larger supercell.", "r²SCAN": 3.88, "HSE06": 3.83, "DD-RSH-CAM": 4.79}, {"member": "Y3Al5O12 (Ia-3d)", "r²SCAN": 3.72, "HSE06": 3.58, "DD-RSH-CAM": 4.22}, {"member": "YOF (R-3m)", "r²SCAN": 3.6, "HSE06": 3.48, "DD-RSH-CAM": 4.73}], "agreement": {"margin": 0.05, "all methods": {"on_each_member's_sign": {"agree": 4, "disagree": 0}, "on_each_pair's_order": {"agree": 5, "disagree": 1}}, "HSE06 against r²SCAN": {"on_each_member's_sign": {"agree": 4, "disagree": 0}, "on_each_pair's_order": {"agree": 6, "disagree": 0}, "mean_difference": -0.11, "mean_absolute_difference_as_percent_of_the_mean_size": 3.0, "mean_absolute_difference_in_changes_between_members_as_percent_of_their_mean_size": 14.1}, "DD-RSH-CAM against r²SCAN": {"on_each_member's_sign": {"agree": 4, "disagree": 0}, "on_each_pair's_order": {"agree": 5, "disagree": 1}, "mean_difference": 0.623, "mean_absolute_difference_as_percent_of_the_mean_size": 17.9, "mean_absolute_difference_in_changes_between_members_as_percent_of_their_mean_size": 199.5}}}, {"quantity": "formation energy from the elements at 0 K, with the Fermi level in mid-gap, in eV", "methods_and_checks": ["The guest comes from its element at 0 K, and any atom that it replaces returns to its own, so no compound limits their chemical potentials. The Fermi level is in the middle of HSE06's gap, and each method has its own lowest charge there. The elements have r²SCAN's structures and magnetic orders in each method, but for weak moments and moves worth under 0.05 eV, and any change that r²SCAN found in a larger supercell is added in each. Unless it's noted otherwise, the r²SCAN and rev-vdW-DF2 values are VASP's, shifted by our DFT code's difference from it on single points in r²SCAN. The HSE06 value comes from the same code and supercells as its levels, with no dispersion forces. The rev-vdW-DF2 value comes from single points in VASP on r²SCAN's structures and spins, at each charge within 0.5 eV of the lowest in r²SCAN. HSE06's and rev-vdW-DF2's formation energies haven't been checked against measurements."], "members": [{"member": "YAl3N4 (Cm)", "note": "HSE06's value rests on elemental Ru and Y, and a hybrid is poorly suited to a metal with partly filled d bands.", "r²SCAN": 4.09, "HSE06": 3.91, "rev-vdW-DF2": 4.12}, {"member": "Y2O3 (Ia-3)", "note": "HSE06's value rests on elemental Ru and Y, and a hybrid is poorly suited to a metal with partly filled d bands. It has no larger supercell.", "r²SCAN": 8.15, "HSE06": 7.91, "rev-vdW-DF2": 8.38}, {"member": "Y3Al5O12 (Ia-3d)", "note": "HSE06's value rests on elemental Ru and Y, and a hybrid is poorly suited to a metal with partly filled d bands.", "r²SCAN": 9.59, "HSE06": 9.12, "rev-vdW-DF2": 9.66}, {"member": "YOF (R-3m)", "note": "HSE06's value rests on elemental Ru and Y, and a hybrid is poorly suited to a metal with partly filled d bands.", "r²SCAN": 9.92, "HSE06": 9.42, "rev-vdW-DF2": 10.25}], "agreement": {"margin": 0.1, "all methods": {"on_each_member's_sign": {"agree": 4, "disagree": 0}, "on_each_pair's_order": {"agree": 6, "disagree": 0}}, "HSE06 against r²SCAN": {"on_each_member's_sign": {"agree": 4, "disagree": 0}, "on_each_pair's_order": {"agree": 6, "disagree": 0}, "mean_difference": -0.348, "mean_absolute_difference_as_percent_of_the_mean_size": 4.4, "mean_absolute_difference_in_changes_between_members_as_percent_of_their_mean_size": 6.3}, "rev-vdW-DF2 against r²SCAN": {"on_each_member's_sign": {"agree": 4, "disagree": 0}, "on_each_pair's_order": {"agree": 6, "disagree": 0}, "mean_difference": 0.165, "mean_absolute_difference_as_percent_of_the_mean_size": 2.1, "mean_absolute_difference_in_changes_between_members_as_percent_of_their_mean_size": 5.6}}}]}